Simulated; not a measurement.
{"material": "amorphous Al₅₆Si₄₄ oxynitride with 36% N", "family": "silicate glasses and oxynitrides", "design": {"base": "Al", "second": "Si", "second_percent": 44, "third": null, "third_percent": 0, "fourth": null, "fourth_percent": 0, "nitrogen": 36}, "nominal_atomic_percent": {"Al": 22.79, "N": 21.35, "O": 37.96, "Si": 17.9}, "method": "One cell of this glass, which learned potentials quenched from the melt and DFT then relaxed. One cell's values scatter about the glass's. Springs kept the hot anions from pairing. So fast a quench leaves more disorder than a real glass has, and the composition may really crystallise or unmix. VASP then calculated the cells in r²SCAN+rVV10 at one k-point, without spin. A cell counts as relaxed if no force is over 0.15 eV/Å. A learned potential proposes how the ions follow a strain or a field, and directions in which it slides are pinned. That can leave one cell's modulus a fifth too high. The moduli are Voigt's averages, an upper bound. Neighbours are counted within 1.32 times the cation's usual distance to its three nearest anions, and their means are over the cations. The mean bond length averages each kind of bond's median. The formation energy is from the elements' crystals and molecules, whose runs had their own cutoff and k-meshes, with no correction. The electrons' responses are plain r²SCAN's. The spectrum is of independent electrons on a finer mesh, with the empty bands raised by HSE06's shift. Tauc's line is fitted where α is 30,000 to 200,000 per cm, and no gap is given where it ends well below the cells' lowest transitions. The index is at 633 nm, from ε∞ in a finite field, with that spectrum's dispersion.", "check_against_measurements": {"summary": "Against measurements on dense films and bulk glasses of oxides and oxynitrides, this method's mean error, and its root-mean-square error in a change, were: density 1% low and 5% (45 cases); Young's modulus 18% low and 21% (29 cases); index 1% high and 3% (34 cases); dielectric constant κ 3% low and 37% (76 cases); Tauc gap 13% low and 23% (31 cases, and 1 with no value). Over amorphous materials of all sorts, they were 1% high and 2% for 50 bond lengths, and 1% high and 13% for 53 coordination numbers. No formation energy or thermal conductivity was compared.", "properties": {"density": {"bar": "met", "least_change_taken_as_resolved": "12%"}, "Young's modulus": {"bar": "missed, with an error in a change of 21% (23% among films), against a bar of 11% and 64% for predicting no change", "least_change_taken_as_resolved": "26%"}, "refractive index": {"bar": "missed, with an error in a change of 4.1% among films, against a bar of 3.5% and 19% for predicting no change", "least_change_taken_as_resolved": "7%"}, "dielectric constant κ": {"bar": "missed, with an error in a change of 37% (45% among films), against a bar of 15% and 90% for predicting no change", "least_change_taken_as_resolved": "57%"}, "Tauc gap": {"bar": "missed, with an error in a change of 23%, against a bar of 9% and 39% for predicting no change", "least_change_taken_as_resolved": "26%"}, "mean bond length": {"bar": "missed, with an error in a change of 2.7% among films, against a bar of 2% and 22% for predicting no change", "least_change_taken_as_resolved": "4%"}, "mean coordination number": {"bar": "missed, with an error in a change of 13% (15% among films), against a bar of 10% and 69% for predicting no change", "least_change_taken_as_resolved": "17%"}}}, "atoms_in_the_cell": {"Al": 24, "N": 22, "O": 39, "Si": 18}, "density_g_per_cm3": 3.034, "youngs_modulus_gpa": 163.544, "mean_coordination": 4.357, "mean_bond_length_angstrom": 1.778, "formation_energy_ev_per_atom": -2.354, "static_dielectric_constant": 8.832, "refractive_index": 1.796, "tauc_gap_ev": 5.357, "bulk_modulus_gpa": 125.573, "shear_modulus_gpa": 63.738, "electronic_dielectric_constant": 3.161, "hse06_gap_between_levels_at_gamma_ev": 4.566, "failures": [], "structure_from_the_learned_potential": {"cubic_cell_side_angstrom": 10.469, "positions_angstrom": {"Al": [[4.894, 1.37, 6.174], [6.897, 5.587, 8.438], [3.904, 9.878, 8.492], [6.993, 2.737, 2.964], [0.77, 3.477, 8.828], [4.291, 0.745, 3.208], [9.819, 8.454, 4.897], [1.041, 3.432, 4.801], [4.232, 6.622, 8.389], [7.295, 0.159, 2.659], [6.199, 9.03, 0.896], [10.333, 5.947, 4.87], [7.908, 1.715, 5.3], [7.536, 7.713, 3.736], [2.092, 8.007, 9.711], [10.187, 0.898, 3.268], [6.124, 4.081, 6.014], [2.147, 6.799, 5.899], [3.544, 3.395, 4.691], [3.345, 4.221, 7.281], [2.03, 2.459, 1.776], [10.122, 1.638, 0.457], [8.638, 4.088, 0.439], [4.946, 2.928, 8.869]], "N": [[3.315, 6.441, 10.244], [1.729, 8.657, 1.186], [2.488, 4.083, 8.871], [6.088, 4.253, 2.342], [2.281, 3.524, 3.384], [7.385, 8.274, 10.22], [8.413, 1.272, 3.587], [4.371, 8.753, 1.124], [3.751, 6.031, 2.604], [1.065, 1.814, 7.954], [9.682, 7.767, 1.173], [2.464, 10.041, 9.668], [7.69, 9.403, 7.712], [8.089, 8.933, 5.002], [7.583, 4.81, 6.915], [8.898, 0.92, 9.534], [3.041, 0.827, 1.9], [9.321, 6.927, 3.723], [0.093, 7.121, 6.324], [4.892, 3.012, 6.942], [1.621, 5.748, 4.517], [9.037, 2.311, 6.663]], "O": [[6.895, 0.247, 0.847], [5.652, 6.429, 0.921], [7.165, 4.785, 10.12], [0.534, 1.622, 5.036], [0.115, 9.464, 3.523], [9.88, 8.957, 9.229], [3.739, 1.553, 8.923], [9.983, 3.424, 10.078], [6.028, 7.187, 8.283], [6.26, 6.576, 3.862], [4.507, 9.755, 4.108], [8.867, 5.2, 1.694], [5.486, 9.7, 9.161], [4.83, 4.653, 4.757], [2.347, 3.516, 6.011], [4.64, 4.001, 0.031], [9.886, 4.265, 5.207], [0.893, 5.863, 2.088], [3.975, 10.406, 6.718], [6.574, 0.635, 5.928], [5.931, 1.296, 2.863], [8.912, 6.606, 8.899], [6.396, 2.144, 9.383], [10.239, 4.716, 7.71], [2.303, 4.128, 1.082], [1.418, 1.886, 0.001], [7.023, 8.897, 2.506], [10.004, 10.333, 6.968], [3.399, 8.177, 8.339], [0.269, 2.226, 2.189], [4.124, 1.78, 4.64], [6.962, 3.114, 4.771], [5.158, 4.995, 8.344], [7.991, 2.508, 1.033], [3.269, 5.969, 6.975], [2.882, 8.29, 5.532], [5.628, 8.62, 6.116], [10.005, 0.051, 1.458], [0.989, 6.869, 8.922]], "Si": [[2.174, 5.261, 2.937], [7.038, 9.467, 6.144], [10.299, 6.477, 7.921], [5.9, 4.823, 0.767], [4.114, 7.047, 1.202], [9.035, 4.0, 6.671], [2.96, 9.839, 0.99], [7.457, 1.397, 10.285], [3.057, 4.733, 10.286], [0.043, 1.404, 6.676], [0.228, 9.06, 1.778], [9.833, 6.384, 2.152], [9.105, 10.138, 8.39], [5.264, 5.451, 3.332], [6.628, 8.641, 8.782], [8.983, 7.882, 10.096], [4.185, 9.167, 5.539], [2.147, 1.197, 9.172]]}}, "structure_relaxed_by_dft": {"cubic_cell_side_angstrom": 10.451, "positions_angstrom": {"Al": [[4.881, 1.358, 6.167], [6.879, 5.574, 8.432], [3.895, 9.874, 8.483], [6.99, 2.737, 2.969], [0.774, 3.466, 8.812], [4.288, 0.739, 3.198], [9.811, 8.452, 4.895], [1.046, 3.467, 4.787], [4.218, 6.613, 8.371], [7.283, 0.166, 2.651], [6.192, 9.015, 0.888], [10.298, 5.935, 4.862], [7.896, 1.704, 5.295], [7.526, 7.707, 3.729], [2.09, 7.995, 9.693], [10.174, 0.914, 3.266], [6.107, 4.077, 6.005], [2.128, 6.774, 5.875], [3.541, 3.369, 4.695], [3.347, 4.218, 7.266], [2.03, 2.451, 1.771], [10.1, 1.645, 0.459], [8.623, 4.085, 0.437], [4.926, 2.928, 8.857]], "N": [[3.306, 6.435, 10.23], [1.731, 8.639, 1.181], [2.497, 4.062, 8.861], [6.083, 4.247, 2.346], [2.294, 3.504, 3.377], [7.374, 8.249, 10.199], [8.398, 1.279, 3.58], [4.366, 8.745, 1.121], [3.746, 6.022, 2.605], [1.068, 1.804, 7.936], [9.666, 7.756, 1.17], [2.442, 10.018, 9.652], [7.68, 9.38, 7.699], [8.081, 8.929, 4.992], [7.564, 4.804, 6.912], [8.893, 0.93, 9.508], [3.04, 0.829, 1.888], [9.307, 6.93, 3.719], [0.091, 7.113, 6.31], [4.873, 3.006, 6.927], [1.598, 5.689, 4.512], [9.023, 2.302, 6.66]], "O": [[6.891, 0.246, 0.839], [5.64, 6.423, 0.923], [7.151, 4.777, 10.104], [0.534, 1.634, 5.015], [0.127, 9.458, 3.523], [9.871, 8.941, 9.207], [3.744, 1.525, 8.909], [9.964, 3.433, 10.05], [6.01, 7.167, 8.27], [6.255, 6.565, 3.87], [4.499, 9.723, 4.088], [8.861, 5.184, 1.699], [5.476, 9.681, 9.153], [4.816, 4.637, 4.751], [2.34, 3.506, 6.01], [4.628, 3.99, 0.045], [9.844, 4.259, 5.192], [0.901, 5.872, 2.082], [3.963, 10.374, 6.703], [6.557, 0.63, 5.92], [5.919, 1.301, 2.849], [8.892, 6.587, 8.877], [6.381, 2.148, 9.363], [10.229, 4.703, 7.687], [2.295, 4.132, 1.092], [1.415, 1.899, 10.446], [7.011, 8.885, 2.5], [9.992, 10.313, 6.942], [3.394, 8.169, 8.326], [0.268, 2.232, 2.177], [4.113, 1.757, 4.636], [6.955, 3.111, 4.774], [5.133, 4.977, 8.342], [7.986, 2.504, 1.027], [3.26, 5.962, 6.953], [2.86, 8.266, 5.502], [5.614, 8.588, 6.104], [10.002, 0.057, 1.449], [0.984, 6.846, 8.918]], "Si": [[2.174, 5.226, 2.917], [7.022, 9.441, 6.134], [10.282, 6.462, 7.903], [5.891, 4.816, 0.773], [4.099, 7.044, 1.208], [9.008, 3.988, 6.659], [2.958, 9.826, 0.987], [7.448, 1.396, 10.258], [3.051, 4.73, 10.273], [0.05, 1.405, 6.652], [0.233, 9.045, 1.776], [9.818, 6.38, 2.154], [9.093, 10.125, 8.371], [5.254, 5.444, 3.333], [6.616, 8.619, 8.765], [8.971, 7.865, 10.074], [4.17, 9.138, 5.522], [2.14, 1.19, 9.155]]}}, "run_times": ["melt and quench on the learned potential PET-MAD-S 1.6 (with VASP's single points, to correct its pressure), 6 runs (98 to 103 atoms): 5,752 to 10,807 s each on 4 vCPUs (AMD EPYC).", "r²SCAN+rVV10 relaxation in VASP, 6 runs (98 to 103 atoms): 232 to 333 s each on 16 vCPUs (AMD EPYC, Intel Xeon).", "r²SCAN response to a field in VASP, 4 runs (98 to 103 atoms): 477 to 880 s each on 16 vCPUs (AMD EPYC, Intel Xeon).", "r²SCAN+rVV10 force constants in VASP, 4 runs (98 to 103 atoms): 331 to 773 s each on 16 vCPUs (AMD EPYC, Intel Xeon).", "r²SCAN+rVV10 elastic constants in VASP, 6 runs (98 to 103 atoms): 529 to 1,042 s each on 16 vCPUs (AMD EPYC).", "HSE06 levels in VASP, 4 runs (98 to 103 atoms): 85 to 145 s each on 16 vCPUs (AMD EPYC, Intel Xeon).", "r²SCAN optical spectrum in VASP, 4 runs (98 to 103 atoms): 337 to 457 s each on 16 vCPUs (AMD EPYC, Intel Xeon)."]}